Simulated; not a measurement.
{"formula": "Sr2CaWO6", "space_group": "I4/m", "property": "band gap under pressure", "method": {"name": "r²SCAN, from cells of slightly less and more volume with the shape and atoms relaxed, at 0 K", "program": "dft", "known_error": "In our tests of r²SCAN on nine mostly stiff crystals without moments, the gap's dE/d ln V was on average 1.0 eV from the measured one and its dE/dP 7 meV per GPa, though a soft crystal's error per GPa can be many times that."}, "notes": ["The slopes leave out spin–orbit coupling, which can change them.", "The remaining notes are on the crystal's structure and ground state.", "A real form can lie above another if it is made at high pressure or temperature. DFT can also misrank two forms, as r²SCAN puts rutile above anatase, and hcp Co above bcc.", "In a wide-gap oxide of Ti, V, Nb, Ta, Mo or W, the gap in r²SCAN is typically 0 to 15% below the measured edge of absorption, by our tests."], "caution": "Some of these results are doubtful; see the notes after them.", "structure": {"cell": {"a": 5.754, "c": 8.355}, "sites": [["Sr", "4d", 0, 0.5, 0.25], ["Ca", "2a", 0, 0, 0], ["W", "2b", 0, 0, 0.5], ["O", "4e", 0, 0, 0.2694], ["O", "8h", 0.2091, 0.3366, 0]], "relaxed_in": "r²SCAN", "starting_structure": "a calculated one from the Materials Project"}, "values": {"gap_slope_with_pressure_meV_per_GPa": 11.0, "gap_slope_with_log_volume_eV": -1.38, "least_direct_gap_slope_with_log_volume_eV": -2.47, "hydrostatic_bulk_modulus_GPa": 126}, "ground_state": {"method": "r²SCAN", "program": "dft", "energy_above_hull_meV_per_atom": 17, "band_gap_eV": 3.51, "band_gap_with_spin_orbit_eV": 3.48, "magnetic_order": "none"}, "notes_on_the_results": {"notes": ["With 2% less and more volume (steps of 0.02 in ln V), and the shape and atoms relaxed, the pressure changes by +2.63 and −2.40 GPa, which is a bulk modulus of 126 GPa. Each 1% of volume changes a by 0.39% and c by 0.23%.", "The r²SCAN gap changes by +27 meV when squeezed and by −28 meV when stretched, so dE/d ln V is −1.38 eV and dE/dP is 11.0 meV per GPa.", "The least direct gap changes by +50 meV when squeezed and by −48 meV when stretched, so its dE/d ln V is −2.47 eV and its dE/dP is 19.6 meV per GPa.", "A small strain leads to a lower energy, so the structure may be unstable, and these results are for it with its symmetry kept.", "The remaining notes are on the crystal's structure and ground state.", "The crystal lies 17 meV per atom above another structure of this formula, a measured one (COD 2104688) in space group P2_1/c."]}, "run_times": {"this_property": ["r²SCAN relaxation in a fixed cell, 5 runs (10 atoms, 300 k-points): from 6 s (1 step) to 10 s (4 steps) on 16 vCPUs (AMD EPYC), summing to 38 s.", "r²SCAN single point with band energies, 3 runs (10 atoms, 4×4×4 k-mesh, bands at 46 k-points): 7 to 10 s each on 4 vCPUs (AMD EPYC), summing to 25 s.", "Together these used 12 vCPU-minutes."]}}